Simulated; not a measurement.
{"formula": "V4MoSn", "space_group": "Cmmm", "property": "electric field gradients and quadrupole couplings", "method": {"name": "r²SCAN", "program": "dft", "known_error": "In our tests on 74 crystals, none a known magnet or with a U, 83 quadrupole couplings lay typically 10% from the measured ones, but small ones can be far off, and in four salts with nearly degenerate d orbitals Fe's Mössbauer splittings were mostly 1.6 to 3 times too large."}, "notes": ["The gradients are for atoms at rest. Vzz is the tensor's principal value of largest size. A coupling is the size of eQVzz/h, for the isotope's tabulated quadrupole moment Q (Stone, IAEA, INDC(NDS)-0833, 2021). A site's number counts its element's sites in the structure's order.", "Spin–orbit coupling is left out, which can move the gradients at and beside Sn. In our tests it moved some heavy elements' by next to nothing, and Bi's in Bi₂Se₃ by over half.", "The gradients are those of the magnetic state, whose order, uneven filling of the orbitals or slight distortion can give a site a gradient or an asymmetry that the structure's symmetry forbids. Where it makes a site's atoms differ, the largest is given. An NQR line leaves out the hyperfine field of that order, which would split it.", "The remaining notes are on the crystal's structure and ground state.", "r²SCAN can give a metal moments that are too large, or that the real one lacks, and can choose the wrong order."], "caution": "Some of these results are doubtful; see the notes after them.", "values": {"sites": {"V1": {"Vzz_1e21_V_per_m2": -2.24, "asymmetry": 0.49, "Vzz_axis": "at 28° to its shortest bond (to V)", "isotope": "51V", "quadrupole_coupling_size_MHz": 2.81, "highest_NQR_line_MHz": 0.588}, "V2": {"Vzz_1e21_V_per_m2": 3.91, "asymmetry": 0.85, "Vzz_axis": "at 51° to its shortest bond (to V)", "isotope": "51V", "quadrupole_coupling_size_MHz": 4.92, "highest_NQR_line_MHz": 0.972}, "Mo": {"Vzz_1e21_V_per_m2": -10.1, "asymmetry": 0.17, "isotope": "95Mo", "quadrupole_coupling_size_MHz": 5.38, "highest_NQR_line_MHz": 1.6}, "Sn": {"Vzz_1e21_V_per_m2": 1.39, "asymmetry": 0.89}}}, "structure": {"cell": {"a": 4.363, "b": 9.298, "c": 4.416}, "sites": [["V", "4i", 0, 0.3253, 0], ["V", "4j", 0, 0.1793, 0.5], ["Mo", "2a", 0, 0, 0], ["Sn", "2c", 0.5, 0, 0.5]], "relaxed_in": "r²SCAN", "starting_structure": "a calculated one from the Alexandria database"}, "ground_state": {"method": "r²SCAN", "program": "dft", "energy_above_hull_meV_per_atom": 94, "magnetic_order": "antiferromagnetic"}, "notes_on_the_results": {"notes": ["By Löwdin's projections, V1's d orbitals hold 3.96 electrons, and dxy + dx²−y² − (dxz + dyz)/2 − dz² is −0.06, with z along the axis of Vzz; V2's d orbitals hold 4.01 electrons, and dxy + dx²−y² − (dxz + dyz)/2 − dz² is +0.15, with z along the axis of Vzz. These counts move charge from anions to cations, so they compare only between sites with like neighbours, and to about 0.03 electron. A positive imbalance makes Vzz more positive, but uneven p orbitals, which aren't counted, often outweigh it.", "At Mo and Sn, a coarser mesh of k-points may change the gradient by up to a quarter, or by 0.04 × 10²¹ V/m² where it is small.", "Where the asymmetry is near 1, Vzz's sign and axis say little."]}, "run_times": {"this_property": ["r²SCAN single point with electric field gradients, 2 runs (12 atoms, spin-polarised): 76 s (480 k-points) and 1.9 min (1,040 k-points) on 16 vCPUs (Intel Xeon).", "r²SCAN single point (12 atoms, 576 k-points, spin-polarised): 73 s on 16 vCPUs (Intel Xeon).", "Together these used 70 vCPU-minutes."]}}